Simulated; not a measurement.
{"material": "amorphous Sc₀.₆Nb₀.₄O₁.₃₈N₀.₃₅ on GaN", "family": "amorphous insulators on GaN and silicon carbide", "design": {"channel": "GaN", "host": "Sc", "guest": "Nb", "share": 0.4, "nitrogen": 0.2}, "what": "band alignment of amorphous Sc₀.₆Nb₀.₄O₁.₃₈N₀.₃₅ on GaN(0001)", "method": "The line-up is the mean of 10 stacks in r²SCAN, and the insulator's edges are the median of 6 vibrating cells in dielectric-dependent PBE0. All were quenched with the learned potential PET-MAD. The channel's edges are HSE06's, with spin–orbit coupling. The code is our DFT code, but for the channel's lattice and spin–orbit shift and the permittivity, which are VASP's. The interfaces are abrupt, with no interlayer. A stack has a gap if r²SCAN gives it over 0.3 eV at its one k-point. The others are averaged in, and the barriers are unsound if they are the majority. The optical permittivity is from r²SCAN in VASP.", "check_against_measurements": {"summary": "Barriers for holes were compared with 18 photoemission values from three groups, mostly of simple oxides on GaN. A change of insulator within one group's values was 0.63 eV off, against 1.03 eV for predicting no change, but among the metal oxides alone it was hardly better than predicting no change. Barriers for electrons failed the same check (1.6 eV off, no better than no change), and oxynitrides, the interface's own dipole and the other properties are unchecked.", "properties": {"barrier for holes": {"bar": "missed, with an error in a change of 0.63 eV, where 0.5 was allowed and predicting no change gives 1.03", "least_change_taken_as_resolved": "0.65 eV"}}, "failed": {"barrier for electrons": "an error in a change of 1.63 eV, against a bar of 0.50 and 1.60 for predicting no change"}}, "known_limit": "Against 12 measured cases on GaN and SiC, ten of this method's conduction edges were within about 0.8 eV, as often high as low. MgO's was about 3 eV too low, and that of an oxide of Al and Ti 1.5 eV too high. So a change in the barrier for electrons between insulators was no better than predicting none.", "caveats": ["By our own rule, a cell is partly crystallised if its cations' strongest Bragg peak is over half a perfect crystal's. Glassy ones have 0.15 to 0.4 of it, and some lie between.", "The hybrid's gaps of these glasses can miss those of real films by about 2 eV either way. Silica's is 9.9 eV against a measured 8.9 (Afanas'ev and Stesmans, 2000), and MgO's barriers on GaN are 2.3 eV for holes and 0.1 for electrons, against a measured 1.2 and 2.8 (Supardan and colleagues, 2019)."], "percent_of_stacks_with_a_gap": 100.0, "channel_gap_ev": 3.154, "values": {"electron_barrier_ev": 0.932, "hole_barrier_ev": 0.028, "insulator_gap_ev": 4.114}, "standard_errors_of_sampling": {"electron_barrier_ev": 0.147, "hole_barrier_ev": 0.084, "insulator_gap_ev": 0.127}, "partly_crystallised_but_counted_with_the_rest": {"stacks": "0 of 10", "cells_of_the_glass": "0 of 6"}, "definitions": "The barrier for holes is the channel's valence edge less the insulator's, and that for electrons is the insulator's conduction edge less the channel's. By our own rule, the glass's valence edge passes over one filled level for every 20 anions, which in oxides usually puts it 0.2 to 0.7 eV under the highest, and with nitrogen can put it further. Its conduction edge passes over up to as many empty levels that are spread over fewer than ten atoms.", "run_times": ["r²SCAN and HSE06 on the channel's crystal in our DFT code (4 atoms): 11 s on 16 vCPUs (Intel Xeon).", "melt, quench and vibrations of the glass with PET-MAD, 6 runs (109 atoms): 1,746 to 2,359 s each on 4 vCPUs (AMD EPYC).", "r²SCAN relaxation of the glass in our DFT code, 6 runs (109 atoms): 210 to 830 s each on 16 vCPUs (Intel Xeon).", "levels of the glass in our DFT code, once with HSE06 and twice with dielectric-dependent PBE0, 6 runs (109 atoms): 312 to 743 s each on 16 vCPUs (Intel Xeon).", "melt and quench of the insulator on the channel with PET-MAD, 10 runs (285 atoms): 1,357 to 1,945 s each on 16 vCPUs (AMD EPYC).", "r²SCAN relaxation of the stack in our DFT code, 10 runs (375 atoms): 608 to 1,075 s each on 16 vCPUs (Intel Xeon)."]}